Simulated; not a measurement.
{"formula": "C10H7N3S2", "space_group": "P2_1/m", "property": "relaxed structure and formation energy", "method": {"name": "r²SCAN+rVV10", "program": "dft", "known_error": "On molecular and organic crystals with hydrogen in our tests, none with a Hubbard U, it put 14 formation energies 0.1 eV per atom below their measured enthalpies, and made volumes 5% too small, on average. Its competing phases and elements may have used any of our builds. Put on one zero, their energies agreed within 0.13 meV per atom in nine of ten, but about one magnetic run in fifty ended in another state."}, "notes": ["The hull is built from a list of measured and predicted phases of these elements, in the same method. Most of those were relaxed by a learned potential and then loosely by DFT, which in a few left the potential's cell as it was.", "The formation energy leaves out zero-point energy, which matters with so much hydrogen.", "The cohesive energy is relative to free atoms, and not to free molecules.", "An organic compound can lie far above the hull and still keep, since its bonds change only over high barriers.", "The groups are judged by their atoms' distances, and leave out bonds to metals.", "A label such as C1 counts that element's sites, in the structure's order.", "The formation energy is relative to graphite, H₂ molecules, N₂ molecules and orthorhombic S₈.", "Our list of phases has no other structure of this formula, so none was compared.", "In a crystal of molecules, the gap in r²SCAN+rVV10 was typically 35 to 45% narrower than by G₀W₀ in our tests."], "structure": {"cell": {"a": 5.627, "b": 6.899, "c": 12.923, "beta": 98.4}, "sites": [["C", "2e", 0.0193, 0.25, 0.0696], ["C", "2e", 0.1927, 0.25, 0.9123], ["C", "2e", 0.2074, 0.25, 0.2761], ["C", "2e", 0.3388, 0.25, 0.8257], ["C", "2e", 0.6318, 0.25, 0.4138], ["C", "2e", 0.8495, 0.25, 0.4855], ["C", "4f", 0.3129, 0.0739, 0.3101], ["C", "4f", 0.4739, 0.5733, 0.621], ["H", "2e", 0.53, 0.25, 0.8547], ["H", "4f", 0.2284, 0.5605, 0.281], ["H", "4f", 0.2937, 0.1219, 0.7773], ["H", "4f", 0.3856, 0.0609, 0.5944], ["N", "2e", 0.0252, 0.25, 0.5445], ["N", "2e", 0.858, 0.25, 0.986], ["N", "2e", 0.9584, 0.25, 0.8965], ["S", "2e", 0.3127, 0.25, 0.0439], ["S", "2e", 0.9269, 0.25, 0.1928]], "relaxed_in": "r²SCAN+rVV10", "before_relaxation": {"source": "a measured one from the Crystallography Open Database", "space_group": "P2_1/m", "cell": {"a": 5.628, "b": 7.207, "c": 13.126, "beta": 100.12}, "sites": [["C", "2e", 0.0051, 0.25, 0.0643], ["C", "2e", 0.1743, 0.25, 0.9118], ["C", "2e", 0.2031, 0.25, 0.2703], ["C", "2e", 0.3246, 0.25, 0.8297], ["C", "2e", 0.6292, 0.25, 0.4088], ["C", "2e", 0.8526, 0.25, 0.4826], ["C", "4f", 0.3097, 0.0831, 0.3043], ["C", "4f", 0.4756, 0.5828, 0.6265], ["H", "2e", 0.4921, 0.25, 0.8609], ["H", "4f", 0.237, 0.5283, 0.2806], ["H", "4f", 0.2895, 0.1413, 0.7875], ["H", "4f", 0.402, 0.0288, 0.6038], ["N", "2e", 0.0272, 0.25, 0.5422], ["N", "2e", 0.8413, 0.25, 0.9831], ["N", "2e", 0.9406, 0.25, 0.8934], ["S", "2e", 0.2968, 0.25, 0.0416], ["S", "2e", 0.9181, 0.25, 0.186]]}}, "values": {"formation_energy_eV_per_atom": 0.119, "energy_above_hull_meV_per_atom": 294, "cohesive_energy_eV_per_atom": 5.06, "band_gap_eV": 2.46, "gap_is_direct": true, "least_direct_gap_eV": 2.46, "density_g_per_cm3": 1.56, "volume_Å3_per_atom": 11.28, "magnetic_order": "none", "covalent_groups_of_non_metals_per_formula_unit": {"C10H7N3S2": 1}, "dimensions_of_bonding": 0, "is_polar": false, "nearest_neighbours_Å": {"C–H": 1.08, "C–N": 1.16, "C–C": 1.39, "C–S": 1.73}, "neighbours": {"C1": "1 N at 1.30 Å and 2 S at 1.73 and 1.75 Å", "C2": "1 N at 1.30 Å, 1 C at 1.48 Å (N–C–C 123°) and 1 S at 1.74 Å", "C3": "2 C at 1.39 Å (121° apart) and 1 S at 1.78 Å", "C4": "3 H at 1.09 Å and 1 C at 1.48 Å", "C5": "3 C (2 at 1.40 and 1 at 1.42 Å)", "C6": "1 N at 1.16 Å and 1 C at 1.42 Å (N–C–C 179°)", "C7 and C8": "1 H at 1.08 Å and 2 C at 1.39 to 1.40 Å (C–C–C 119 to 120°)", "H1, H2, H3 and H4": "1 C at 1.08 to 1.09 Å", "N1": "1 C at 1.16 Å", "N2 and N3": "1 C at 1.30 Å and 1 N at 1.36 Å (C–N–N 112 to 114°)", "S1 and S2": "2 C at 1.73 to 1.78 Å (87 to 101° apart)"}, "lowest_mixture_of_other_formulas": [{"formula": "C", "share_of_atoms": 0.417}, {"formula": "(NH4)2S5", "space_group": "P2_1/c", "share_of_atoms": 0.227, "formation_energy_eV_per_atom": -0.3, "structure_is_from": "the Materials Project"}, {"formula": "C3H6N6", "space_group": "P2_1/c", "share_of_atoms": 0.189, "formation_energy_eV_per_atom": -0.23}, {"formula": "(NH4)2S", "space_group": "Fm-3m", "share_of_atoms": 0.167, "formation_energy_eV_per_atom": -0.377, "structure_is_from": "OQMD"}], "energy_above_that_mixture_meV_per_atom": 294}, "measured": ["Measured at an unlisted temperature: a = 5.628 Å, b = 7.207 Å, c = 13.126 Å and β = 100.12° (Acta Crystallographica B, 2004; COD 2102528). The relaxed volume is 5.3% smaller. In the measured cell, the relaxed fractional coordinates put every atom but H within 0.11 Å of its measured place, and every H within 0.28 Å. A measured place of H is often rough, above all where it was found with X-rays, which hardly see H and put it too near the atom that it is bonded to.", "Measured: volume 11.91 Å³/atom (diffraction)."], "notes_on_the_results": {"notes": ["DFT reaches this structure both by itself and after a learned potential has taken the relaxation's first steps. No distortion of lower symmetry was looked for, except any that an order of spins or orbitals brings, so the crystal may be unstable against one.", "Its volume ends 5% smaller than in the measured structure from which it began. The calculation leaves out thermal and zero-point expansion.", "The strongest bonds, judged by their lengths, form separate C₁₀H₇N₃S₂ groups, and the shortest contact between those is H–N at 2.32 Å. Between atoms other than H it is N–S at 3.26 Å.", "No moments survive from a start with parallel spins.", "The band gap is direct, at the zone-boundary point k = (0.5, 0, −0.5). Here k is in the reciprocal axes of the conventional cell."]}, "run_times": {"relaxation_and_ground_state": ["The learned potential PET-MAD, first guess at the structure, which DFT may not use (44 atoms): 24 s on 4 vCPUs (Intel Xeon).", "r²SCAN+rVV10 single point, 2 runs (44 atoms, 24 k-points, spin-polarised): 10 to 13 s each on 16 vCPUs (AMD EPYC).", "r²SCAN+rVV10 relaxation, 4 runs (44 atoms): from 10 s (12 k-points, 9 steps) to 30 s (24 k-points, 14 steps) on 16 vCPUs (AMD EPYC), summing to 66 s.", "r²SCAN+rVV10 single point with band energies, 2 runs (44 atoms, 24 k-points): 9 s (bands at 17 k-points) and 17 s (bands at 61 k-points) on 16 vCPUs.", "Together these used 32 vCPU-minutes."]}}